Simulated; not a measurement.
{"formula": "Hf2ZrRu", "space_group": "P4/mmm", "property": "orbital make-up of the electronic states", "method": {"name": "r²SCAN, with Löwdin's projections of the states", "program": "our DFT code", "known_error": "In our tests on 61 crystals, our DFT code and VASP agreed within 0.05 eV on a centre and 1 point on a share nine times in ten, but another choice of orbitals often changes a share by 10 to 60% of itself, and typically moves a centre by 0.1 eV, or by 0.3 for an early metal's d and 0.7 for a metal's p."}, "notes": ["Our DFT code projects the states on free atoms' orbitals, made orthogonal by Löwdin's method, and our own script averages over energy, so counts and shares are approximate.", "A shell's centre is the mean energy of the middle 80% of its filled states, over all its element's atoms, and its marks are the means around their 10% and 90% points. Its count includes its share of the bonds, so a formally empty shell has one too.", "Energies are from the Fermi level, and states are counted down to −12 eV, or −17 for Hf 5d and Zr 4d. A shell may have gaps between its marks, so its centre is a mean and needn't be a level. Weight in a distant band can pull a mark far out, and the centre too.", "Densities of states are of both spins, and are converged to about 5%, except beside narrow peaks and in dips. Those at the Fermi level are averaged over about 0.1 eV, so beside a steep edge they take in its tail.", "The rest of the states lies in shells that aren't named, such as most elements' outer s, or in no orbital, as between the atoms. Most metals' empty p shells aren't projected on, so their neighbours' counts and shares take in part of that weight.", "These states are calculated without spin–orbit coupling, which would split Hf 5d."], "values": {"filled_shells": {"Hf 5d": {"electrons_per_atom": 2.9, "centre_eV": -2.08, "lower_mark_eV": -4.0, "upper_mark_eV": -0.3}, "Zr 4d": {"electrons_per_atom": 3.2, "centre_eV": -1.18, "lower_mark_eV": -3.1, "upper_mark_eV": -0.2}, "Ru 4d": {"electrons_per_atom": 7.4, "centre_eV": -2.74, "lower_mark_eV": -4.1, "upper_mark_eV": -1.3}}, "states_at_the_fermi_level_per_eV_per_atom": 0.83, "mean_states_per_eV_per_atom_in_ranges_from_the_fermi_level": {"−1.5 to 0 eV": 0.99, "−0.3 to 0 eV": 1.15, "0 to 0.3 eV": 0.66, "0 to 1.5 eV": 0.73}, "shares_at_the_fermi_level_percent": {"Hf 5d": 45, "Zr 4d": 30, "Ru 4d": 10, "the rest": 16}, "states_at_the_fermi_level_per_eV_per_atom_of_its_element": {"Hf 5d": 0.75, "Zr 4d": 0.99, "Ru 4d": 0.33}}, "structure": {"cell": {"a": 3.249, "c": 7.457}, "sites": [["Hf", "2g", 0, 0, 0.2858], ["Zr", "1c", 0.5, 0.5, 0], ["Ru", "1d", 0.5, 0.5, 0.5]], "relaxed_in": "r²SCAN", "starting_structure": "a calculated one from the Alexandria database"}, "ground_state": {"method": "r²SCAN", "program": "our DFT code", "energy_above_hull_meV_per_atom": 65, "magnetic_order": "none"}, "notes_on_the_results": {"notes": ["Within 1.5 eV of the Fermi level the density of states, per eV and atom and averaged over about 0.1 eV, is highest (1.21) at −0.15 eV. Within 1.5 eV of the Fermi level it is lowest (0.60) at +1.10 eV."]}, "run_times": {"this_property": ["Our DFT code, r²SCAN single point with density of states (4 atoms, 605 k-points, 3,600-point k-mesh for the density of states): 33 s on 4 vCPUs (Intel Xeon)."]}}